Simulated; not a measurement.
{"formula": "SnPO3F", "space_group": "P2_1/c", "property": "point defect", "of": {"defect": "S on F's site"}, "method": {"name": "DD-RSH-CAM supercell at one k-point, with the atoms held where r²SCAN+rVV10 left them after a search in PBEsol, and corrected for its size", "program": "VASP 6.6.1, with our DFT code for the band gap and the permittivities, and pydefect 0.10.1 for the correction", "known_error": "Four deep acceptors' levels were 0.4 to 1.2 eV deeper than measured."}, "notes": ["Charges from +1 to −1 were calculated, in a supercell of 96 atoms whose images lie 10.3 Å apart. There, at one mean-value k-point, away from Γ, VASP relaxed ten defect structures with PBEsol, and then, with r²SCAN+rVV10, the best at each charge that the defect held. A relaxation stops, often at its first step in the second functional, once it is predicted to gain under 4 meV more in the first or 8 meV in the second, and that gain is counted. One that runs out of steps may have up to 50 meV left. The size correction (after Kumagai and Oba) uses a static permittivity of 7.8 to 8.9 by axis.", "VASP then ran DD-RSH-CAM on four of the defect's structures and on the perfect cell, with the atoms held. Those are the states that were stable in r²SCAN or might become so, and the hybrid hasn't tested any other charge. The valence-band top is the perfect cell's highest level, moved by r²SCAN's step from its k-point to the true top, and the gap of 5.9 eV is DD-RSH-CAM's by our DFT code. These values leave out spin–orbit coupling, which narrows the ground state's gap by 0.02 eV. DD-RSH-CAM's share of exact exchange falls from 100% at short range to 32% at long range, which is the inverse of the crystal's electronic permittivity, and is half way between at 0.4 Å.", "Only the nearest neighbours are listed, so longer bonds may be left out.", "In our tests on nine oxides of Zn, Cd or main-group metals, DD-RSH-CAM's gap was always wider than the measured one, by 0.7 eV on average. So this gap may be too wide, and levels may lie nearer one edge or both than is given.", "The remaining notes are on the crystal's structure and ground state.", "The gap in r²SCAN+rVV10 is typically 20 to 30% too narrow, by our tests."], "caution": "Some of these results are doubtful; see the notes after them.", "values": {"host_band_gap_eV": 5.89, "stable_charges": [1, -1], "transition_levels": [{"charges": "+1/-1", "above_valence_band_eV": 2.24, "below_conduction_band_eV": 3.65}]}, "structure": {"cell": {"a": 4.623, "b": 12.443, "c": 6.099, "beta": 98.1}, "sites": [["Sn", "4e", 0.0289, 0.1249, 0.2655], ["P", "4e", 0.4029, 0.6483, 0.8419], ["O", "4e", 0.2132, 0.7302, 0.7071], ["O", "4e", 0.2401, 0.5752, 0.9829], ["O", "4e", 0.3138, 0.1948, 0.5387], ["F", "4e", 0.4998, 0.5718, 0.6614]], "relaxed_in": "r²SCAN+rVV10", "starting_structure": "a calculated one from the Materials Project"}, "ground_state": {"method": "r²SCAN+rVV10", "program": "our DFT code", "energy_above_hull_meV_per_atom": 0, "magnetic_order": "none"}, "notes_on_the_results": {"notes": ["As the Fermi level rises through the gap, the defect's charge goes from +1 to −1. (+1/−1) lies 2.24 eV above the valence-band top and 3.65 eV below the conduction-band bottom. It takes more than one electron at once (negative U), and there the charge 0 lies 0.13 eV higher.", "Counting from the valence-band top, the study from r²SCAN+rVV10's energies, in HSE06's gap of 4.5 eV, has (+1/0) unsettled at 0.73 eV; (0/−1) at 1.72 eV. That puts (0/−1) 2.73 eV below HSE06's conduction-band bottom. That study's energy at a charge of 0 isn't plain r²SCAN's, whose self-interaction tends to spread a carrier. The trapped hole's energy is taken from its orbital, as calculated in the same structure without that carrier.", "At a charge of −1, it has 1 P at 1.99 Å, where F had 1 P at 1.57 Å, and lies 0.5 Å off the site. At a charge of +1, it has 1 P at 2.15 Å, 1 Sn at 2.31 Å and 1 F at 2.58 Å, where F had 1 P at 1.57 Å and 1 F at 2.66 Å, and lies 1.5 Å off the site, and one Sn atom has moved 0.7 Å off its site.", "At a charge of 0, DD-RSH-CAM leaves a force of 1.2 eV/Å, net of any in the perfect cell, on an atom of a localised state that misses being stable by 0.13 eV, so that state might gain up to some tenths of an eV by relaxing. With self-interaction taken out, the study in r²SCAN traps a hole 1.72 eV from the valence-band top, at a charge of 0. Methods can differ by half an eV or more on such a carrier, even on one structure."]}, "run_times": {"this_property": ["Our DFT code, r²SCAN DFPT permittivity and Born charges with their ground state (24 atoms, 24 k-points, further k-points of its own for the field's response): 15 s on 16 vCPUs (AMD EPYC).", "Our DFT code, RPA@r²SCAN dielectric matrix at one q-point with its ground state (24 atoms, 3 k-points, 1,449 empty bands, 150 eV screening cutoff): 50 s on 16 vCPUs (AMD EPYC).", "Our DFT code, DD-RSH-CAM single point (24 atoms, 18 k-points): 1.8 min on 16 vCPUs (AMD EPYC).", "Our DFT code, DD-RSH-CAM's screened stand-in single point with band energies (24 atoms, 18 k-points, bands at 1 k-point): 86 s on 16 vCPUs (AMD EPYC).", "Our DFT code, r²SCAN single point (24 atoms, 24 k-points): 14 s on 4 vCPUs (AMD EPYC).", "Our DFT code, r²SCAN single point (24 atoms, 112 k-points): 11 s on 16 vCPUs (AMD EPYC).", "Our DFT code, r²SCAN single point with band energies, 3 runs (24 atoms): from 7 s (24 k-points, bands at 24 k-points) to 13 s (56 k-points, bands at 4 k-points) on 16 vCPUs (AMD EPYC), summing to 33 s.", "Our DFT code, HSE06 single point with band energies (24 atoms, 18 k-points, bands at 1 k-point): 2.1 min on 16 vCPUs (AMD EPYC).", "Our DFT code, r²SCAN DFPT Γ-point phonons, permittivity and Born charges with their ground state (24 atoms, 24 k-points, further k-points of its own for the field's response): 65 s on 16 vCPUs (AMD EPYC).", "pydefect, finite-size charge corrections, 18 runs: 2 to 5 s each on 4 vCPUs (AMD EPYC), summing to 61 s.", "Its runs, timed or not, include those on the perfect crystal, and the semilocal search for the defect's structures."]}}